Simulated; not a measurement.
{"formula": "Hf3CrB7", "space_group": "Cmcm", "property": "magnetic ground state among collinear orders", "method": {"name": "r²SCAN", "program": "dft", "known_error": "On metals of V to Ni other than oxides and halides in our tests, it told rightly whether a magnet has a net moment or is an antiferromagnet in 82 of 96, made strong magnets' net moments 14% too large on average, and gave moments to 13 of 22 that have no magnetic order. Its competing phases and elements may have used any of our builds. Put on one zero, their energies agreed within 0.13 meV per atom in nine of ten, but about one magnetic run in fifty ended in another state."}, "notes": ["The moments are spins alone, and a site's is that within a sphere whose radius is about 0.4 of its atom's shortest bond.", "The values with spin–orbit coupling rest on a further run, with no atom moved and the spins started along c. All the others leave it out.", "r²SCAN puts the magnetic metals Cr, Fe and Co too low in energy beside many of their compounds, so one that has been made can seem unstable, most of all where that element is among its competing phases.", "Plain r²SCAN's moments in the antiferromagnetic metals that we tested were about right where the measured ones are large, but 1 to 2 μB too high where those are about 2 μB or less. Plain r²SCAN also gives moments, small or large, to many metals that have no magnetic order."], "caution": "Some of these results are doubtful; see the notes after them.", "values": {"magnetic_order": "antiferromagnetic", "kind_of_order_is_decided_in_this_method": true, "net_moment_μB_per_formula_unit": 0.0, "site_moments_μB": {"Cr": [1.04, -1.04]}, "with_spin_orbit": {"sizes_of_spin_moments_μB": {"Cr": 1.01}}, "without_it_on_the_same_k_points": {"sizes_of_spin_moments_μB": {"Cr": 1.01}}, "list_of_orders": [{"order": "the ground state's order (spins opposed in none of the Cr–Cr pairs at 3.26 Å, all at 4.69 Å and all at 7.56 Å)", "energy_meV_per_magnetic_atom": -27}, {"order": "spins opposed in none of the Cr–Cr pairs at 3.26 Å, all at 4.69 Å and none at 7.56 Å", "energy_meV_per_magnetic_atom": -22}, {"order": "spins opposed in none of the Cr–Cr pairs at 3.26 Å, half at 4.69 Å and all at 7.56 Å", "energy_meV_per_magnetic_atom": -16.4}, {"order": "spins opposed in none of the Cr–Cr pairs at 3.26 Å, half at 4.69 Å and none at 7.56 Å", "energy_meV_per_magnetic_atom": -8.0}, {"order": "parallel spins", "energy_meV_per_magnetic_atom": 0}, {"order": "spins opposed in all of the Cr–Cr pairs at 3.26 Å, half at 4.69 Å and half at 7.56 Å (0.7 μB on Cr)", "energy_meV_per_magnetic_atom": 156}]}, "structure": {"cell": {"a": 3.26, "b": 14.777, "c": 8.944}, "sites": [["Hf", "4c", 0, 0.2471, 0.25], ["Hf", "8f", 0, 0.1069, 0.555], ["Cr", "4c", 0, 0.0479, 0.25], ["B", "4c", 0, 0.4422, 0.25], ["B", "8f", 0, 0.2732, 0.5322], ["B", "8f", 0, 0.3675, 0.6518], ["B", "8f", 0, 0.4835, 0.5933]], "relaxed_in": "r²SCAN", "starting_structure": "a calculated one from the Alexandria database"}, "ground_state": {"method": "r²SCAN", "program": "dft", "energy_above_hull_meV_per_atom": 53}, "notes_on_the_results": {"notes": ["By their coarse meshes of k-points, the list's energies can be several meV off.", "Spins are parallel out to 3.26 Å, and opposed in all of the Cr–Cr pairs at 4.69 Å and in all at 5.71 Å. The spins form (010) layers 1.4 to 6.0 Å apart, two up and two down.", "This is the lowest state found from 17 collinear starts. The list's distances and energies, per Cr, are from rougher runs with fewer k-points, on the structure relaxed from parallel spins. With the two compared states relaxed and with the full k-points, this state lies 27 meV per Cr below parallel spins. The list leaves out further states, from +1.5 up."]}}